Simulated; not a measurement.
{"formula": "AuAlS2", "space_group": "R-3m", "property": "refractive index and optical absorption", "method": {"name": "r²SCAN by independent particles, moved to HSE06's gap, without excitons, local fields, phonons or spin–orbit coupling", "program": "dft", "known_error": "In our tests on 54 crystals with direct gaps over 1.2 eV, it missed the refractive index measured below the gap by 3% on average, while Abbe numbers were about a quarter too high, and absorption near the edge was often only half the measured."}, "notes": ["The onsets share the error of HSE06's gap. In our tests on 150 semiconductors to which it gave 1 to 4 eV, HSE06 missed the measured gap by 0.3 eV on average, and was up to about 1 eV too narrow in ionic ones.", "Coordinates of k are in the reciprocal axes of the conventional cell.", "The remaining notes are on the crystal's structure and ground state.", "The gap in r²SCAN is typically 20 to 30% too narrow, by our tests."], "caution": "Some of these results are doubtful; see the notes after them.", "structure": {"cell": {"a": 3.541, "c": 21.426}, "sites": [["Au", "3a", 0, 0, 0], ["Al", "3b", 0, 0, 0.5], ["S", "6c", 0, 0, 0.1074]], "relaxed_in": "r²SCAN", "starting_structure": "a calculated one from the Open Quantum Materials Database"}, "values": {"refractive_index_at_long_wavelengths": 2.62, "electronic_permittivity": 6.86, "refractive_index_at_589_nm": 2.79, "refractive_index_at_589_nm_by_polarisation": {"across c": 2.69, "along c": 2.97}, "birefringence_at_long_wavelengths": 0.287, "birefringence_at_589_nm": 0.272, "abbe_number": null, "onset_of_direct_absorption_at_1_per_μm_eV": 3.04, "onset_above_band_gap_eV": 0.57, "onset_of_direct_absorption_at_10_per_μm_eV": 3.28, "direct_absorption_at_589_nm_per_μm": 0, "efficiency_of_an_ideal_solar_cell_0.5_μm_thick_by_direct_absorption_percent": 3.2}, "ground_state": {"method": "r²SCAN", "program": "dft", "energy_above_hull_meV_per_atom": 0, "magnetic_order": "none"}, "notes_on_the_results": {"notes": ["Every transition is moved up by 0.56 eV, which makes the least direct gap 3.04 eV, as in HSE06. The band gap in HSE06 is 2.48 eV, and without phonons nothing is absorbed between the two.", "The transition across r²SCAN's least direct gap, at the zone-boundary point k = (0.5, 0, 0.5), is allowed: its Kane energy 2|p|²/m is 3.33 eV, as a mean over polarisations (4.5 across c and 1.0 along c).", "The polarisations' onsets lie close together: their spread, from where one reaches 1 per μm to where all do, is 0.04 eV.", "Up to 10 eV, the mean ε₂, smoothed, has peaks of 9.8 at 5.1 eV and 10 at 7.0 eV.", "The mean index rises by 0.1544 from 656 to 486 nm, for an Abbe number of 11.6, which doesn't count, since with phonons the crystal would absorb some of that light across its indirect gap.", "Sunlight (AM1.5G) offers 6.5 mA/cm² above the band gap of 2.48 eV, of which a film 500 nm thick on a mirror, with no reflection at its front, absorbs 1.6 by direct transitions. With only the radiative loss of a perfect absorber with that gap, a film's efficiency would be 3.2%. With so indirect a gap a real film also absorbs with a phonon's help, as silicon does, and could be far more efficient.", "Spin–orbit coupling, which is left out, narrows the least direct gap by 0.21 eV, and may move the onsets by as much."]}, "run_times": {"this_property": ["HSE06 single point with band energies (4 atoms, 196 k-points, bands at 5 k-points): 13 s on 16 vCPUs (AMD EPYC).", "r²SCAN single point with independent-particle optics, 2 runs (4 atoms, 256 k-points): 5 s (1 k-point for the optics, 8 empty bands) and 34 s (16 empty bands) on 4 vCPUs (AMD EPYC).", "Together these used 6.1 vCPU-minutes."]}}